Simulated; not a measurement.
{"title": "First ligand exchange, on AlN(10-10), with one NH₂ on each top Al and one H on each top N: ZrCl₄ binds at N–H and loses Cl as HCl", "sort": "first ligand exchange", "process": "Steps of this sort occur in a precursor's half-cycle of atomic layer deposition. These molecules and this surface are one of many combinations that were calculated for comparison, and need not be a working process.", "equation": "N–H* + ZrCl₄ → N–ZrCl₃* + HCl", "notation": "A star marks what is bound to the surface.", "surface": "AlN(10-10), with one NH₂ on each top Al and one H on each top N", "molecules": ["ZrCl₄, zirconium tetrachloride", "HCl, hydrogen chloride"], "series": [{"series": "on several surfaces: ZrCl₄ binds at X–H and loses Cl as HCl", "what_changes": "the surface", "here": "AlN(10-10), with one NH₂ on each top Al and one H on each top N"}, {"series": "on AlN(10-10), with one NH₂ on each top Al and one H on each top N: MCl₄ binds at N–H and loses Cl as HCl", "what_changes": "the central atom M", "here": "Zr"}, {"series": "on AlN(10-10), with one NH₂ on each top Al and one H on each top N: ZrL₄ binds at N–H and loses L as HL", "what_changes": "the ligand L", "here": "Cl"}], "method": {"slab": "The slab was cut from the bulk crystal, with 4 bilayers and the same ending on its back. That and the lowest 2 bilayers are held. The best arrangements from annealing with the learned potential PET-MAD-S were at most 0.01 eV lower in DFT. The cell has r²SCAN+rVV10's own lattice constants. For this record DFT relaxed all but the 72 held atoms of the slab's 144 (Al₄₈N₆₀H₃₆), in a periodic cell of 10.56 by 9.95 Å at 118° (0.93 nm²) that is 30 Å high. Any DFT that went into making the slab beforehand, as for its lattice constants, was done in our DFT code, another plane-wave PAW code.", "dft": "Plane-wave PAW DFT in VASP 6.6.1, with a cutoff of 500 eV, the Γ point alone, Gaussian smearing of 0.01 eV and a dipole correction. Each gas is one molecule in a box, at the same cutoff. The PAW datasets are VASP's Al, Cl_h, H_GW, N_GW_new and Zr_sv_GW, whose projectors are applied in real space on slabs. Structures were converged on r²SCAN+rVV10's own forces, to 0.03 eV/Å unless a doubt says otherwise, by our optimiser, in which a learned potential only chooses the next point. Each energy is then a single point from a fresh start, with its total moment held at a whole number. Where a closed shell on a slab had orbitals that polarise easily, or a narrow gap, a start with opposed moments was tried too, and a triplet if that won, if the gap was narrow or, in r²SCAN+rVV10, if one atom had filled and empty levels close together. A molecule with a small gap was tried at other total moments. Other methods began from r²SCAN+rVV10's moments, and on a slab kept an open shell's total. The lowest state is given, and that search can miss a lower one. The values in HSE06-D3(BJ), rev-vdW-DF2 and RPBE are such single points on r²SCAN+rVV10's structures, and not those methods' own minima or saddles. RPBE has no dispersion term, so can put a state that dispersion binds, as it does a large adsorbed molecule, far too high. Short launches in RPBE start each run, seed its spins, and print the charges of r²SCAN+rVV10's orbitals, which they then hold still. Their energies and forces, of which VASP can warn, aren't used.", "search": "Paths were searched with the potential PET-MAD (PET-MAD-S 1.6, learned from r²SCAN without spin), with D3(BJ) added. From 30 choices of reacting atoms it relaxed 208 poses with the bonds half made, tried to climb from 32 of them to saddles, and drove the bonds from 20 other starts, and found 39 paths, repeats included. The choices were of these sorts: at an NH₂ bonded to one Al, with that group's own hydrogen; at an NH₂ bonded to one Al, with the proton brought to an NH₂ bonded to one Al; at an NH bonded to three Al, with that group's own hydrogen; at an NH bonded to three Al, with the proton brought to an NH₂ bonded to one Al; at an NH₂ bonded to one Al, with the proton of a neighbour, an NH bonded to three Al; at an NH₂ bonded to one Al, with the proton of a neighbour, an NH₂ bonded to one Al; at an NH bonded to three Al, with the proton of a neighbour, an NH₂ bonded to one Al; at an NH bonded to three Al, with the proton of a neighbour, an NH bonded to three Al; and 4 more. A second learned potential made 174 further searches for saddles and relaxed 200 poses of the adsorbed gas. The path that is given began as the second potential's proposal. 6 of the lowest paths were then tried in DFT. The record gives one that runs downhill from the gas if there is one, and otherwise the lowest, preferring those without side reactions. Each saddle has a negative curvature in DFT, and was followed down on both sides. A lower path, or another reaction altogether, may exist. Any barrier between the gas and the path's start wasn't searched for in DFT.", "zero_point_terms": "They are harmonic, from the vibrations of 15 atoms at and around the reacting bonds, with all the others held. Each is for r²SCAN+rVV10's own states, and needn't suit a method whose value is between others. DFT's are from central differences of 0.03 Å, which soften the turning of an X–H, so that a free H₂'s or HF's reads up to about 200i cm⁻¹. "}, "known_errors": ["This sort of step missed our check against measurements. Against 4 measured apparent activation energies, of silanes with silica's OH and of water with Al–CH₃, with zero-point terms added, r²SCAN+rVV10 was off by 0.27 eV on average (31% of their mean size), and too low in 2. On the same structures the error was 0.26 eV (30%) in HSE06-D3(BJ), 0.28 eV (33%) in rev-vdW-DF2, 0.48 eV (56%) in RPBE. Of 5 differences over 0.3 eV between those cases, r²SCAN+rVV10 had the right sign in 3, and was off by 0.45 eV (55%) on average. One reference was measured in supercritical CO₂, and one is our slope through two measured rates. No barrier of a metal precursor, or on a nitride, was checked. As a rough test of energies, one molecule's ligand exchanges in r²SCAN+rVV10 released this share of a whole cycle's measured heat, which includes the film's condensation: 72% for Al₂O₃. These checks, and any counts of repeated searches, are from calculations in our DFT code, another code. On our DFT code's structures for 81 cases, VASP's barriers and energies differed from that code's by a mean 0.016 eV in r²SCAN+rVV10 (1.4% of their mean size), by 0.009 eV or less in HSE06-D3(BJ) and RPBE (under 1%), and by 0.031 eV in rev-vdW-DF2 (3%). In the 38 quickest of 64 cases that were repeated whole, r²SCAN+rVV10's values differed by a median 0.013 eV (1%). But three of those searches ended with another path or site, and had values up to fourfold, or 1.5 eV, apart.", "In 97 random steps of this kind, searched with one potential, a second search with twice the tries found a path more than 0.1 eV lower, or one with no barrier, in 16, where barriers averaged 0.9 eV. Three slower ones hadn't ended, and neither search can find a mechanism that wasn't among its routes.", "In our DFT code, a finer k-mesh moved barriers and reaction energies by under 0.01 eV on average (under 1%), and by 0.17 eV at most.", "Energies are electronic ones, extrapolated to no smearing, with no zero-point, thermal or entropy terms and no spin–orbit coupling. They hold for this slab and coverage, and the slab's size wasn't varied for this case."], "doubts": ["Some of these results are doubtful; see the notes after them."], "reacting_bonds": {"site_and_mechanism": "at an NH₂ bonded to one Al, with the proton brought to an NH₂ bonded to one Al (as the search began, since a pair that it drew together doesn't meet on the path)", "bonds_to_form": ["Zr145–N103"], "bonds_to_break": ["N103–H105", "Zr145–Cl146"], "pairs_that_the_search_drew_together": ["H105–Cl146", "H105–N109"]}, "outcome": "Two saddles were found on the path. The path's largest rise is from the path's end to the products apart.", "values": [{"quantity": "barrier", "definition": "The energy of saddle 2 less that of intermediate 1. It's the path's largest rise from a minimum to a later saddle. In HSE06-D3(BJ) and RPBE, another of the path's saddles or minima gives a larger value, which is the one given.", "eV": {"r²SCAN+rVV10": 0.54, "HSE06-D3(BJ)": 0.52, "rev-vdW-DF2": 0.47, "RPBE": 0.52}, "agreement": "The slab's 3 methods with dispersion span 0.07 eV, or 13% of r²SCAN+rVV10's value.", "zero_point_term_to_add_eV": {"r²SCAN+rVV10": -0.01}}, {"quantity": "saddle's energy from the gas", "definition": "The energy of saddle 1 less that of the reactants apart. It's negative where the saddle lies below the gas's level.", "eV": {"r²SCAN+rVV10": -1.58, "HSE06-D3(BJ)": -1.84, "rev-vdW-DF2": -1.33, "RPBE": 0.16}, "agreement": "The slab's 3 methods with dispersion agree on the sign, and span 0.51 eV, or 32% of r²SCAN+rVV10's value. RPBE, without dispersion, has the opposite sign to r²SCAN+rVV10.", "zero_point_term_to_add_eV": {"r²SCAN+rVV10": -0.06}}, {"quantity": "reverse barrier", "definition": "The energy of saddle 1 less that of the path's end. It's the largest such rise on the way back from the path's end. In RPBE, another of the path's saddles or minima gives a larger value, which is the one given.", "eV": {"r²SCAN+rVV10": 0.63, "HSE06-D3(BJ)": 0.73, "rev-vdW-DF2": 0.64, "RPBE": 0.55}, "agreement": "The slab's 3 methods with dispersion span 0.10 eV, or 16% of r²SCAN+rVV10's value.", "zero_point_term_to_add_eV": {"r²SCAN+rVV10": -0.1}}, {"quantity": "largest rise", "definition": "Each method's own largest rise from one state to a later one, between the reactants and the products, among the states that it calculated. In r²SCAN+rVV10 it's from the path's end to the products apart.", "eV": {"HSE06-D3(BJ)": 1.74, "rev-vdW-DF2": 1.58, "RPBE": 0.94}, "zero_point_term_to_add_eV": {"r²SCAN+rVV10": -0.18}}, {"quantity": "adsorption energy", "definition": "The energy of the path's start less that of the reactants apart. It's negative where the gas binds, before it reacts. Only places near the reacting sites were searched.", "eV": {"r²SCAN+rVV10": -2.1, "HSE06-D3(BJ)": -2.36, "rev-vdW-DF2": -1.81, "RPBE": -0.35}, "agreement": "The slab's 3 methods with dispersion agree on the sign, and span 0.55 eV, or 26% of r²SCAN+rVV10's value. RPBE, without dispersion, has the same sign as r²SCAN+rVV10.", "zero_point_term_to_add_eV": {"r²SCAN+rVV10": 0.03}}, {"quantity": "reaction energy", "definition": "The energy of the products apart less that of the reactants apart. It's negative where the step releases energy. The surface after was relaxed from this path's end, and may not be in its lowest form.", "eV": {"r²SCAN+rVV10": -0.51, "HSE06-D3(BJ)": -0.83, "rev-vdW-DF2": -0.39, "RPBE": 0.55}, "agreement": "The slab's 3 methods with dispersion agree on the sign, and span 0.44 eV, or 86% of r²SCAN+rVV10's value. RPBE, without dispersion, has the opposite sign to r²SCAN+rVV10.", "zero_point_term_to_add_eV": {"r²SCAN+rVV10": -0.14}}, {"quantity": "reaction energy before anything leaves", "definition": "The energy of the path's end less that of the reactants apart. At the path's end the acid is a salt, with its proton on N109, 2.2 Å from the halide.", "eV": {"r²SCAN+rVV10": -2.22, "HSE06-D3(BJ)": -2.57, "rev-vdW-DF2": -1.97, "RPBE": -0.26}, "agreement": "The slab's 3 methods with dispersion agree on the sign, and span 0.60 eV, or 27% of r²SCAN+rVV10's value. RPBE, without dispersion, has the same sign as r²SCAN+rVV10.", "zero_point_term_to_add_eV": {"r²SCAN+rVV10": 0.04}}, {"quantity": "desorption energy of what leaves", "definition": "The energy of the products apart less that of the path's end. It includes the surface's relaxation afterwards, and no barrier to it was searched for. At the path's end the acid is a salt, with its proton on N109, 2.2 Å from the halide.", "eV": {"HSE06-D3(BJ)": 1.74, "rev-vdW-DF2": 1.58, "RPBE": 0.82}, "zero_point_term_to_add_eV": {"r²SCAN+rVV10": -0.18}}], "rate_constants": {"about": "log₁₀ of rates in s⁻¹ over one saddle at one site, by harmonic transition-state theory. Each takes its method's energies, and r²SCAN+rVV10's quantum vibrations of the atoms that the zero-point terms cover, with those under 50 cm⁻¹ raised to that. The spread is that of the methods with dispersion. It isn't the whole error, since tunnelling, other paths, anharmonic motion and the other atoms' entropy are left out. None is given where a barrier is too low for the theory, or from a molecule that the method binds by under 3kT. They haven't been checked against measurements, and aren't rates of growth or etching.", "tables": [{"of": "From intermediate 1 over saddle 2. In RPBE another saddle or minimum gives a larger rise, so there the step is probably slower. The products lie above this saddle, so the whole step can be far slower.", "rates": [{"celsius": 100, "log10_per_second": {"r²SCAN+rVV10": 5.1, "HSE06-D3(BJ)": 5.7, "rev-vdW-DF2": 6.0, "RPBE": 7.3}, "spread_in_decades": 0.9}, {"celsius": 200, "log10_per_second": {"r²SCAN+rVV10": 6.6, "HSE06-D3(BJ)": 7.1, "rev-vdW-DF2": 7.3, "RPBE": 8.4}, "spread_in_decades": 0.7}, {"celsius": 300, "log10_per_second": {"r²SCAN+rVV10": 7.6, "HSE06-D3(BJ)": 8.0, "rev-vdW-DF2": 8.2, "RPBE": 9.1}, "spread_in_decades": 0.6}, {"celsius": 400, "log10_per_second": {"r²SCAN+rVV10": 8.3, "HSE06-D3(BJ)": 8.6, "rev-vdW-DF2": 8.8, "RPBE": 9.5}, "spread_in_decades": 0.5}]}, {"of": "Backwards from the path's end over saddle 1. The molecule can desorb instead, so this doesn't rank gases by how readily they react. In RPBE another saddle or minimum gives a larger rise, so there the step is probably slower.", "rates": [{"celsius": 100, "log10_per_second": {"r²SCAN+rVV10": 5.6, "HSE06-D3(BJ)": 4.2, "rev-vdW-DF2": 5.6, "RPBE": 8.4}, "spread_in_decades": 1.4}, {"celsius": 200, "log10_per_second": {"r²SCAN+rVV10": 7.2, "HSE06-D3(BJ)": 6.1, "rev-vdW-DF2": 7.1, "RPBE": 9.4}, "spread_in_decades": 1.1}, {"celsius": 300, "log10_per_second": {"r²SCAN+rVV10": 8.2, "HSE06-D3(BJ)": 7.3, "rev-vdW-DF2": 8.2, "RPBE": 10.0}, "spread_in_decades": 0.9}, {"celsius": 400, "log10_per_second": {"r²SCAN+rVV10": 8.9, "HSE06-D3(BJ)": 8.2, "rev-vdW-DF2": 8.9, "RPBE": 10.5}, "spread_in_decades": 0.7}]}]}, "notes": ["Where two minima follow each other on the path, the saddle between them wasn't located. They can differ in conformation or in bonding.", "A separate search over sites and conformers found no product of this equation alone that lies more than 0.05 eV below this path's.", "HSE06-D3(BJ)'s exact exchange is on VASP's coarser grid (PRECFOCK = Fast). "], "states": {"about": "All of these are r²SCAN+rVV10's, unless a key names another method. An atom's number is its place in the cell, and a bonded neighbour is any atom within about 1.3 times the sum of the covalent radii, which at a saddle can be a mere contact. Energies count from the surface before the step, with any arriving gas far away. An imaginary wavenumber is from DFT's curvature along a direction that the optimiser's model gave, so its size is roughly a lower limit. Stiff vibrations are the harmonic ones above 1300 cm⁻¹, of the atoms around the reacting bonds alone. A slab's gap and edges are those of the whole thin slab at its k-points, surface states and underside included, so they aren't the material's own. Where a molecule has no bound empty level, its LUMO is a state of its box. The dipole is the whole cell's, and is positive where its positive end is on top. Bader's charges are from VASP's smooth valence density, in basins that critic2 found, and in tests lay up to 0.23 e from those of our DFT code (about 6% of Si's, and 10% of H's). ", "in_order": [{"state": "the surface before the step", "is": "a minimum", "lengths_Å": {"N103–H105": 1.01, "H105–N109": 3.62}, "stiff_vibrations_per_cm": [1561, 1579, 3447, 3456, 3475, 3555, 3557], "bonded_neighbours_Å": {"N103": "H105 1.01, H104 1.02, Al87 1.83", "H105": "N103 1.01", "N109": "H111 1.01, H110 1.02, Al89 1.83"}, "bader_charges_e": {"N103": -1.62, "H105": 0.39, "N109": -1.63}, "gap_eV": {"r²SCAN+rVV10": 4.14, "HSE06-D3(BJ)": 4.92}, "band_edges_from_the_vacuum_eV": {"r²SCAN+rVV10": {"highest_filled": -5.28, "lowest_empty": -1.14}, "HSE06-D3(BJ)": {"highest_filled": -5.92, "lowest_empty": -1.0}}, "dipole_e_Å": 0.0}, {"state": "the arriving gas", "is": "a molecule of ZrCl₄", "lengths_Å": {"Zr145–Cl146": 2.32}, "bonded_neighbours_Å": {"Zr145": "Cl148 2.32, Cl147 2.32, Cl146 2.32, Cl149 2.32", "Cl146": "Zr145 2.32"}, "bader_charges_e": {"Zr145": 2.34, "Cl146": -0.58}, "homo_lumo_gap_eV": {"r²SCAN+rVV10": 5.3, "HSE06-D3(BJ)": 6.2}}, {"state": "the path's start", "is": "a minimum", "energy_eV": -2.1, "lengths_Å": {"Zr145–N103": 2.33, "N103–H105": 1.03, "Zr145–Cl146": 2.43, "H105–Cl146": 2.98, "H105–N109": 2.28}, "stiff_vibrations_per_cm": [1566, 1575, 3336, 3458, 3510, 3554, 3586], "bonded_neighbours_Å": {"N103": "H104 1.02, H105 1.03, Al87 1.88, Zr145 2.33", "H105": "N103 1.03", "N109": "H110 1.01, H111 1.01, Al89 1.81", "Zr145": "N103 2.33, N97 2.37, Cl147 2.38, Cl148 2.39, Cl146 2.43, Cl149 2.48", "Cl146": "Zr145 2.43"}, "bader_charges_e": {"N103": -1.61, "H105": 0.46, "N109": -1.6, "Zr145": 2.46, "Cl146": -0.67, "sum over the atoms from the gas": -0.18}, "gap_eV": {"r²SCAN+rVV10": 3.51, "HSE06-D3(BJ)": 4.52}, "dipole_e_Å": -1.12, "other_bonds_since_the_reactants": "N97–Zr145 formed"}, {"state": "saddle 1", "is": "a saddle", "energy_eV": -1.58, "lengths_Å": {"Zr145–N103": 2.18, "N103–H105": 1.44, "Zr145–Cl146": 2.44, "H105–Cl146": 3.7, "H105–N109": 1.21}, "angles_deg": {"H105–N103–Zr145": 120, "Cl146–Zr145–N103": 86}, "imaginary_wavenumber_per_cm": 636, "stiff_vibrations_per_cm": [1460, 1612, 1663, 3418, 3439, 3479, 3505], "bonded_neighbours_Å": {"N103": "H104 1.02, Al87 1.83, Zr145 2.18", "H105": "N109 1.21", "N109": "H110 1.02, H111 1.02, H105 1.21, Al89 1.92", "Zr145": "N103 2.18, N97 2.46, Cl147 2.38, Cl148 2.43, Cl146 2.44, Cl149 2.52", "Cl146": "Zr145 2.44"}, "bader_charges_e": {"H105": 0.51, "N109": -1.51, "Zr145": 2.46, "Cl146": -0.68}, "gap_eV": {"r²SCAN+rVV10": 3.66, "HSE06-D3(BJ)": 4.42}, "dipole_e_Å": -1.33, "other_bonds_since_the_reactants": "N97–Zr145 formed"}, {"state": "intermediate 1", "is": "a minimum", "energy_eV": -2.14, "lengths_Å": {"Zr145–N103": 2.07, "N103–H105": 3.14, "Zr145–Cl146": 2.57, "H105–Cl146": 5.21, "H105–N109": 1.01}, "stiff_vibrations_per_cm": [1581, 1590, 2880, 3272, 3423, 3472, 3540], "bonded_neighbours_Å": {"N103": "H104 1.02, Al87 1.80, Zr145 2.07", "H105": "N109 1.01", "N109": "H105 1.01, H111 1.02, Al89 1.84", "Zr145": "N103 2.07, N97 2.41, Cl147 2.39, Cl148 2.47, Cl149 2.51, Cl146 2.57", "Cl146": "Zr145 2.57"}, "bader_charges_e": {"N103": -1.75, "H105": 0.41, "N109": -1.59, "Zr145": 2.45, "Cl146": -0.72}, "gap_eV": {"r²SCAN+rVV10": 3.62, "HSE06-D3(BJ)": 4.35}, "dipole_e_Å": -1.44, "other_bonds_since_the_reactants": "N97–Zr145 and N100–H110 formed, and N109–H110 parted"}, {"state": "intermediate 2", "is": "a minimum", "energy_eV": -1.81, "lengths_Å": {"Zr145–N103": 2.01, "N103–H105": 3.04, "Zr145–Cl146": 2.76, "H105–Cl146": 5.08, "H105–N109": 1.02}, "other_bonds_since_the_reactants": "N97–Zr145 and N100–H110 formed, and N109–H110 parted"}, {"state": "saddle 2", "is": "a saddle", "energy_eV": -1.59, "lengths_Å": {"Zr145–N103": 2.01, "N103–H105": 3.32, "Zr145–Cl146": 3.72, "H105–Cl146": 3.64, "H105–N109": 1.01}, "angles_deg": {"H105–N103–Zr145": 108, "Cl146–Zr145–N103": 89}, "stiff_vibrations_per_cm": [1310, 1583, 1602, 2919, 2983, 3342, 3485, 3554], "bonded_neighbours_Å": {"N103": "H104 1.03, Al87 1.80, Zr145 2.01", "H105": "N109 1.01", "N109": "H105 1.01, H111 1.02, Al89 1.82", "Zr145": "N103 2.01, N97 2.36, Cl147 2.34, Cl149 2.45, Cl148 2.49", "Cl146": "none"}, "bader_charges_e": {"N103": -1.73, "H105": 0.43, "N109": -1.61, "Zr145": 2.4, "Cl146": -0.75}, "gap_eV": {"r²SCAN+rVV10": 3.8, "HSE06-D3(BJ)": 4.54}, "dipole_e_Å": -1.31, "other_bonds_since_the_reactants": "N97–Zr145 and N100–H110 formed, and N109–H110 parted"}, {"state": "the path's end", "is": "a minimum", "energy_eV": -2.22, "lengths_Å": {"Zr145–N103": 1.96, "N103–H105": 3.34, "Zr145–Cl146": 4.5, "H105–Cl146": 2.22, "H105–N109": 1.02}, "stiff_vibrations_per_cm": [1564, 1596, 3043, 3045, 3407, 3444, 3542], "bonded_neighbours_Å": {"N103": "H104 1.04, Al87 1.83, Zr145 1.96", "H105": "N109 1.02", "N109": "H111 1.01, H105 1.02, Al89 1.80", "Zr145": "N103 1.96, N97 2.32, Cl149 2.37, Cl147 2.45, Cl148 2.49", "Cl146": "none"}, "bader_charges_e": {"N103": -1.75, "H105": 0.47, "N109": -1.66, "Zr145": 2.39, "Cl146": -0.75}, "gap_eV": {"r²SCAN+rVV10": 3.8, "HSE06-D3(BJ)": 4.54}, "dipole_e_Å": -1.18, "other_bonds_since_the_reactants": "N97–Zr145 and N100–H110 formed, and N109–H110 parted"}, {"state": "the surface after the step", "is": "a minimum", "lengths_Å": {"Zr145–N103": 1.96}, "stiff_vibrations_per_cm": [1581, 3172, 3470, 3529, 3543], "bonded_neighbours_Å": {"N103": "H104 1.04, Al87 1.83, Zr145 1.96", "N109": "H111 1.01, H102 1.02, Al89 1.83", "Zr145": "N103 1.96, N97 2.37, Cl149 2.38, Cl147 2.44, Cl148 2.47"}, "bader_charges_e": {"N103": -1.74, "N109": -1.64, "Zr145": 2.38}, "gap_eV": {"r²SCAN+rVV10": 3.59, "HSE06-D3(BJ)": 4.56}, "band_edges_from_the_vacuum_eV": {"r²SCAN+rVV10": {"highest_filled": -6.6, "lowest_empty": -3.01}, "HSE06-D3(BJ)": {"highest_filled": -7.29, "lowest_empty": -2.73}}, "dipole_e_Å": -0.88, "other_bonds_since_the_reactants": "N97–Zr145, N100–H110 and H102–N109 formed, and N100–H102 and N109–H110 parted"}, {"state": "the leaving gas", "is": "a molecule of HCl", "lengths_Å": {"H105–Cl146": 1.28}, "stiff_vibrations_per_cm": [2970], "bonded_neighbours_Å": {"H105": "Cl146 1.28", "Cl146": "H105 1.28"}, "bader_charges_e": {"H105": 0.29, "Cl146": -0.29}, "homo_lumo_gap_eV": {"r²SCAN+rVV10": 7.8, "HSE06-D3(BJ)": 8.31}}]}, "structures": {"about": "Positions in Å of the reacting groups and the atoms that hold them, with the vacuum along +z. The slab is periodic in its plane, so two bonded atoms may be printed a cell apart. The minima and saddles are r²SCAN+rVV10's.", "the path's start": "Al87 0.60 8.75 17.51; Al89 3.33 10.24 17.56; N97 -2.04 7.04 19.36; N103 0.83 8.37 19.33; H104 1.60 7.72 19.47; H105 1.25 9.23 19.71; N109 3.39 9.93 19.34; H110 3.57 9.09 19.89; H111 3.38 10.70 19.99; Zr145 -0.54 7.66 21.08; Cl146 -1.45 9.89 20.80; Cl147 1.29 8.20 22.52; Cl148 -2.25 6.84 22.53; Cl149 0.38 5.44 20.47", "saddle 1": "Al87 0.62 8.74 17.53; Al89 3.31 10.25 17.49; N97 -1.93 7.12 19.37; N103 1.03 8.40 19.28; H104 1.65 7.59 19.39; H105 2.15 9.29 19.46; N109 3.19 9.89 19.38; H110 3.89 9.33 19.87; H111 3.09 10.73 19.94; Zr145 -0.23 7.87 20.98; Cl146 -1.26 10.06 20.69; Cl147 1.55 8.32 22.50; Cl148 -2.00 7.12 22.48; Cl149 0.44 5.48 20.51", "saddle 2": "Al87 0.58 8.76 17.51; Al89 3.31 10.22 17.56; N97 -1.78 6.84 19.29; N103 0.68 8.33 19.25; H104 1.49 8.81 19.66; H105 3.83 9.17 19.88; N109 3.50 9.97 19.35; H110 5.08 11.01 19.55; H111 2.95 10.53 19.99; Zr145 0.01 7.20 20.78; Cl146 -3.18 9.11 20.70; Cl147 -0.17 8.61 22.63; Cl148 -0.75 4.90 21.35; Cl149 2.33 6.46 21.08", "the path's end": "Al87 0.63 8.74 17.50; Al89 3.32 10.25 17.55; N97 -1.98 7.01 19.36; N103 1.01 8.21 19.21; H104 1.89 8.70 19.48; H105 4.03 9.45 19.88; N109 3.39 10.02 19.33; H110 5.58 11.79 19.91; H111 2.92 10.67 19.96; Zr145 -0.21 7.74 20.66; Cl146 -4.67 8.32 20.36; Cl147 -1.51 9.83 20.68; Cl148 0.03 5.28 20.85; Cl149 0.95 8.17 22.68"}, "notes_on_the_results": {"doubts": ["By intermediate 1, N109–H110 parted too. The equation doesn't show that, and the energies include it.", "By the surface after the step, N100–H102 parted too. The equation doesn't show that, and the energies include it."]}, "run_times": ["search for the step's paths with the learned potential PET-MAD and D3(BJ) (149 atoms): 13,454 s on 16 vCPUs (AMD EPYC).", "first guesses at the step's saddles with the learned potential PET-MAD and D3(BJ) (149 atoms): 691 s on 16 vCPUs (AMD EPYC).", "searches for saddles and their ends with a learned potential, and not DFT, 3 runs (149 atoms): 20 to 540 s each on one shared H100.", "turning groups about their bonds, with no energies: 4 s on 4 vCPUs (AMD EPYC).", "relaxations with a learned potential, and not DFT, 2 runs (147 to 149 atoms): 20 to 64 s each on one shared H100.", "checks of the proposed structures with the learned potential PET-MAD and D3(BJ), 2 runs (149 atoms): 38 to 311 s each on 8 vCPUs (Intel Xeon).", "r²SCAN+rVV10 relaxation in VASP, with the learned potential PET-MAD choosing the steps, 11 runs (144 to 149 atoms): 252 to 979 s each on 32 vCPUs (AMD EPYC, Intel Xeon).", "r²SCAN+rVV10 single point in VASP, after a rough start in RPBE, 17 runs (144 to 149 atoms): 190 to 756 s each on 32 vCPUs (AMD EPYC, Intel Xeon).", "r²SCAN+rVV10 relaxation of a molecule in VASP, with the learned potential PET-MAD choosing the steps, 2 runs (2 to 5 atoms): 68 to 318 s each on 8 vCPUs (Intel Xeon).", "r²SCAN+rVV10 single point of a molecule in VASP, after a rough start in RPBE, 2 runs (2 to 5 atoms): 87 to 165 s each on 8 vCPUs (AMD EPYC, Intel Xeon).", "r²SCAN+rVV10 search for saddles and their ends in VASP, with the learned potential PET-MAD choosing the steps (149 atoms): 8,881 s on 32 vCPUs (AMD EPYC).", "search for the lowest product with the learned potential PET-MAD and D3(BJ) (149 atoms): 1,034 s on 16 vCPUs (AMD EPYC).", "relaxations with the learned potential PET-MAD and D3(BJ) (147 atoms): 122 s on 16 vCPUs (AMD EPYC).", "rev-vdW-DF2 single point of a molecule in VASP, after a rough start in RPBE, 2 runs (2 to 5 atoms): 32 to 103 s each on 8 vCPUs (AMD EPYC).", "RPBE single point of a molecule in VASP, after a rough start in RPBE, 2 runs (2 to 5 atoms): 17 to 34 s each on 8 vCPUs (AMD EPYC).", "HSE06-D3(BJ) single point of a molecule in VASP, after a rough start in RPBE, 2 runs (2 to 5 atoms): 26 to 48 s each on 8 vCPUs (AMD EPYC).", "rev-vdW-DF2 single point in VASP, after a rough start in RPBE, 7 runs (144 to 149 atoms): 153 to 630 s each on 16 vCPUs (AMD EPYC).", "RPBE single point in VASP, after a rough start in RPBE, 7 runs (144 to 149 atoms): 173 to 417 s each on 16 vCPUs (AMD EPYC).", "HSE06-D3(BJ) single point in VASP, after a rough start in RPBE, 7 runs (144 to 149 atoms): 433 to 1,560 s each on 32 vCPUs (AMD EPYC, Intel Xeon).", "r²SCAN+rVV10 force constants by finite differences in VASP, 7 runs (144 to 149 atoms): 3,368 to 8,165 s each on 32 vCPUs (AMD EPYC, Intel Xeon).", "r²SCAN+rVV10 force constants by finite differences in VASP, 2 runs (2 to 5 atoms): 287 to 1,954 s each on 8 vCPUs (AMD EPYC)."]}